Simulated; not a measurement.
{"conductor": "WC (WC type)", "boundary": "(31-42) twin boundary", "disorientation_deg": 59, "series": ["The resistance of grain boundaries in WC (WC type): twins by 180° about the boundary's normal", "The resistance of the (31-42) twin boundary in WC type conductors"], "method": "Landauer transmission at zero bias between two semi-infinite perfect crystals, from plane-wave PAW DFT in our DFT code, in r²SCAN, PBEsol, LAK (the meta-GGA of Lebeda, Aschebrock and Kümmel) and PBEsol+SOC (with spin–orbit coupling), all on one structure. The junction's potential comes from a slab of 220 atoms, with about 25 Å or more of each crystal, k-points that span 57 Å or more, Fermi–Dirac occupations at 300 K and no search for lower electronic states. Each crystal's potential comes from a bulk run of its own. The plane waves fade out smoothly around 390 eV in r²SCAN, 390 eV in PBEsol, 570 eV in LAK and 390 eV in PBEsol+SOC. The conductance per area, G, is averaged over the electrons' energies at 300 K, with the atoms at rest, and is summed over 1,154 inequivalent k-points in r²SCAN, which the program refined. With G₁ and G₂ the perfect crystals' ballistic conductances, the specific resistance is 1/G − (1/G₁ + 1/G₂)/2, a formula that takes the arriving electrons' directions to be randomised. 1 fΩ m² is 10⁻¹⁵ Ω m². In r²SCAN, PBEsol, LAK and PBEsol+SOC we left out the program's second self-consistent run, at 300 K and on refined k-points.", "structure_found_by": "The clean boundary is flat, ordered and at 0 K. 3,598 trials on interatomic potentials, ranked by the learned potential PET-MAD, proposed its forms, at the crystal's own composition. r²SCAN relaxed the best in a periodic bicrystal, whose boundaries are about 13 Å apart, and this is the lowest that ended soundly, or the simplest that ties with it. It was then set between two perfect crystals at r²SCAN's lattice, which were held at the offset of that bicrystal's grains, and r²SCAN relaxed the 19 Å between them again, in a slab with about 7 Å or more of each.", "tests": "On 15 ordered grain boundaries in 11 conductors, 25 Å of each crystal in the slab changed the resistance by at most 0.5%. Relaxing a region about 10 Å thicker around each of those boundaries changed its resistance by at most 2%. As a second code, SIESTA with TBtrans repeated 200 of our smaller ordered boundaries in PBEsol, on the same structures and by the same formula. Of those, 95 had a guest, and 183 were drawn at random. It gave no result on 2 more. Our DFT code's whole resistance differed from SIESTA's by a median 1.3%, and by at most 20%.", "lab_check": "We found no usable measurement of the resistance of a boundary or fault in such a compound. On elemental metals' clean boundaries this method missed its lab check, as in earlier studies, since real polycrystals resisted up to several times as much.", "results": {"r²SCAN": {"specific_resistance_fOhm_m2": 6.68, "conductance_per_fOhm_m2": 0.09672, "perfect_crystal's_ballistic_conductance_per_fOhm_m2": 0.274, "percent_of_channels_reflected": 64.6, "program's_estimate_of_the_k_sum's_error_in_the_conductance_percent": 0.7}, "PBEsol": {"specific_resistance_fOhm_m2": 5.81, "conductance_per_fOhm_m2": 0.1102, "perfect_crystal's_ballistic_conductance_per_fOhm_m2": 0.307, "percent_of_channels_reflected": 64.1, "program's_estimate_of_the_k_sum's_error_in_the_conductance_percent": 0.7}, "LAK": {"specific_resistance_fOhm_m2": 7.55, "conductance_per_fOhm_m2": 0.08084, "perfect_crystal's_ballistic_conductance_per_fOhm_m2": 0.207, "percent_of_channels_reflected": 61.0, "program's_estimate_of_the_k_sum's_error_in_the_conductance_percent": 0.7}, "PBEsol+SOC": {"specific_resistance_fOhm_m2": 6.5, "conductance_per_fOhm_m2": 0.09908, "perfect_crystal's_ballistic_conductance_per_fOhm_m2": 0.278, "percent_of_channels_reflected": 64.4, "program's_estimate_of_the_k_sum's_error_in_the_conductance_percent": 0.7}}, "range_across_methods_as_percent_of_their_mean": 26.1, "resistivity_that_one_such_boundary_across_a_line_every_10_nm_would_add_uOhm_cm": {"r²SCAN": 66.8, "PBEsol": 58.1, "LAK": 75.5, "PBEsol+SOC": 65.0}, "copper_calculated_likewise": {"boundary": "Σ5 (210)[001] symmetric tilt boundary", "specific_resistance_fOhm_m2": {"r²SCAN": 0.142, "PBEsol": 0.14, "LAK": 0.146}, "this_boundary's_over_that": {"r²SCAN": 47, "PBEsol": 41, "LAK": 52}}, "the_boundary": {"about": "In r²SCAN, for the clean boundary in the periodic bicrystal. A bond joins unlike atoms within 2.75 Å. An atom is disturbed if its neighbours lie, as a root mean square, over a tenth of the shortest bond from their places in either grain.", "lattice_constants_A": [2.913, 2.913, 2.836], "energy_J_m2": 3.815, "excess_volume_A3_per_A2": 0.18, "repeat's_area_A2": 33.2, "the_boundary's_plane_is": "no mirror or glide plane", "disturbed_atoms_per_nm2": 45.2, "net_bonds_missing_per_nm2": 9.0, "shortest_distances_A": {"bicrystal": {"C–C": 1.49, "C–W": 2.06, "W–W": 2.47}, "bulk": {"C–C": 2.84, "C–W": 2.2, "W–W": 2.84}}}, "its_electrons": {"method": "r²SCAN", "percent_reflected_at_0.15_eV_below_the_Fermi_level_at_it_and_0.15_eV_above": [70, 64, 55], "least_and_most_Bader_charge_e": {"between_the_crystals": {"W": [0.92, 1.52], "C": [-1.51, -1.0]}, "in_the_lower_crystal": {"W": 1.49, "C": -1.49}}}, "structure": {"repeat_in_the_plane_A": [[5.7872, 0.0, 0.0], [2.779, 5.7381, 0.0]], "lower_crystal": {"fills_the_heights_below_A": 3.308, "vectors_A": [[5.7872, 0.0, 0.0], [2.779, 5.7381, 0.0], [3.5884, 1.8041, 0.6274]], "atoms_A": [["W", 5.522, 2.499, 4.668], ["C", 4.094, 2.528, 6.341]]}, "atoms_between_A": [["W", 6.911, 4.628, 3.411], ["C", 4.095, 1.048, 3.83], ["W", 1.933, 0.695, 4.04], ["C", 1.895, 2.853, 4.46], ["W", 5.522, 2.497, 4.666], ["C", 5.484, 4.657, 5.084], ["W", 3.323, 4.304, 5.297], ["C", 0.505, 0.724, 5.716], ["W", 4.133, 0.365, 5.919], ["C", 4.091, 2.526, 6.335], ["W", 1.932, 2.174, 6.553], ["C", 7.682, 4.329, 6.977], ["W", 5.523, 3.973, 7.167], ["C", 2.705, 0.394, 7.587], ["W", 0.539, 0.047, 7.812], ["C", 6.293, 2.199, 8.243], ["W", 4.135, 1.845, 8.412], ["C", 4.092, 4.008, 8.822], ["W", 1.92, 3.661, 9.081], ["C", 4.923, 0.064, 9.52], ["W", 5.54, 5.441, 9.644], ["C", 2.687, 1.886, 10.042], ["W", 6.323, 1.527, 10.35], ["C", 6.263, 3.706, 10.826], ["W", 4.145, 3.301, 10.853], ["C", 4.145, 5.467, 11.261], ["W", 7.763, 5.108, 11.652], ["W", 2.712, 1.203, 12.029], ["C", 4.832, 1.511, 12.18], ["C", 3.044, 3.707, 12.714], ["W", 5.154, 4.418, 13.022], ["C", 5.347, 2.281, 13.339], ["W", 1.573, 2.598, 13.725], ["C", 1.767, 0.469, 14.042], ["W", 3.893, 0.756, 14.312], ["C", 6.651, 4.394, 14.683], ["W", 3.057, 4.706, 14.826], ["C", 3.074, 2.56, 15.335], ["W", 5.22, 2.91, 15.511], ["C", 5.311, 0.735, 15.935], ["W", 1.67, 1.104, 16.131], ["C", 4.458, 4.681, 16.543], ["W", 6.632, 5.037, 16.774], ["C", 6.662, 2.883, 17.184], ["W", 3.042, 3.241, 17.393], ["C", 3.082, 1.075, 17.812], ["W", 5.246, 1.43, 18.024], ["C", 8.059, 5.013, 18.439], ["W", 4.433, 5.368, 18.649], ["C", 4.471, 3.207, 19.065], ["W", 6.632, 3.563, 19.277], ["C", 0.881, 1.402, 19.693], ["W", 3.044, 1.76, 19.903], ["C", 5.859, 5.338, 20.32], ["W", 8.021, 5.693, 20.531], ["C", 2.272, 3.533, 20.949], ["W", 4.433, 3.89, 21.158], ["C", 4.471, 1.73, 21.575], ["W", 6.631, 2.085, 21.787], ["C", 3.662, 5.664, 22.203]], "upper_crystal": {"fills_the_heights_above_A": 22.307, "vectors_A": [[-5.7872, 0.0, 0.0], [-2.779, -5.7381, 0.0], [-3.5884, -1.8041, 0.6274]], "atoms_A": [["W", 3.044, 3.239, 17.393], ["C", 4.472, 3.21, 19.066]]}}, "run_times": ["r²SCAN relaxation between two leads, in our DFT code (104 atoms): 129 s on 32 vCPUs (AMD EPYC 9755).", "r²SCAN transmission in our DFT code (220 atoms): 205 s on one H100.", "PBEsol transmission in our DFT code (220 atoms): 186 s on one H100.", "LAK transmission in our DFT code (220 atoms): 295 s on one H100.", "PBEsol+SOC transmission in our DFT code (220 atoms): 1,211 s on one H100."]}